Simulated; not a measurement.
{"formula": "Li2FeF6", "space_group": "P4_2/mnm", "property": "magnetic ground state among collinear orders", "method": {"name": "r²SCAN+U (U = 2.5 eV on Fe)", "program": "dft", "known_error": "On oxides and halides with a U in our tests, it told rightly whether a magnet has a net moment or is an antiferromagnet in 158 of 184, missed measured ordered moments by 0.3 μB on average, and gave an order to 10 of 11 that really have none. Its competing phases and elements may have used any of our builds. Put on one zero, their energies agreed within 0.13 meV per atom in nine of ten, but about one magnetic run in fifty ended in another state."}, "notes": ["The moments are spins alone, and a site's is that within a sphere whose radius is about 0.4 of its atom's shortest bond.", "A label such as F1 counts that element's sites, in the structure's order.", "In our tests on five chlorides and bromides, the gap in r²SCAN with a U was up to 1.5 eV too narrow. We have tested no fluoride, whose gap may be several eV too narrow."], "caution": "Some of these results are doubtful; see the notes after them.", "structure": {"cell": {"a": 4.67, "c": 8.618}, "sites": [["Li", "4e", 0, 0, 0.3467], ["Fe", "2a", 0, 0, 0], ["F", "4f", 0.2933, 0.2933, 0], ["F", "8j", 0.3146, 0.3146, 0.347]], "relaxed_in": "r²SCAN+U (U = 2.5 eV on Fe)", "starting_structure": "a calculated one from the Materials Project"}, "values": {"magnetic_order": "antiferromagnetic", "kind_of_order_is_decided_in_this_method": true, "net_moment_μB_per_formula_unit": 0.0, "site_moments_μB": {"Fe": [3.32, -3.32], "F1": [0.13, -0.13]}, "list_of_orders": [{"order": "the ground state's order (spins opposed in half of the Fe–Fe pairs at 4.67 Å and half at 5.43 Å)", "energy_meV_per_magnetic_atom": -1.4}, {"order": "spins opposed in all of the Fe–Fe pairs at 4.67 Å and half at 5.43 Å", "energy_meV_per_magnetic_atom": -0.1}, {"order": "parallel spins", "energy_meV_per_magnetic_atom": 0}, {"order": "spins opposed in none of the Fe–Fe pairs at 4.67 Å and half at 5.43 Å", "energy_meV_per_magnetic_atom": 0.9}]}, "ground_state": {"method": "r²SCAN+U", "program": "dft", "energy_above_hull_meV_per_atom": 0}, "notes_on_the_results": {"notes": ["By their coarse meshes of k-points, the list's energies can be several meV off.", "Spins are opposed in half of the Fe–Fe pairs at 4.67 Å and in half at 5.43 Å. The spins form (100) layers 2.3 Å apart, two up and two down.", "This is the lowest state found from six collinear starts. The list's distances and energies, per Fe, are from rougher runs with fewer k-points, on the structure relaxed from parallel spins. With the full k-points, and relaxed only where that promised a gain, this state lies 1.4 meV per Fe below parallel spins. Relaxing this order promised next to no gain, so its structure is the one to which the parallel start relaxed. The list leaves out further states, from +1.8 up.", "The electrons with a U may settle in several states, and this is the lowest that a search found in this cell."]}}